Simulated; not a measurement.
{"formula": "ScNiSb", "space_group": "F-43m", "property": "point defect", "of": {"defect": "O on Sb's site"}, "method": {"name": "r²SCAN supercell at one k-point, searched from several starting structures in PBEsol, corrected for its size, and set against HSE06's band edges", "program": "VASP 6.6.1, with our DFT code for the band edges and the permittivity, and pydefect 0.10.1 for the correction", "known_error": "Twenty donors' levels were 0.15 eV from measured ones on average, but the seven deeper than 0.1 eV were 0.4 off and the worst 1.4; formation energies were 0.5 eV off for Schottky and Frenkel pairs, nearly all in halides, and a like calculation of neutral oxygen vacancies was 0.8 eV off."}, "notes": ["Charges from +1 to −1 were calculated, in a supercell of 48 atoms whose images lie 10.5 Å apart. There, at one mean-value k-point, away from Γ, VASP relaxed twelve defect structures with PBEsol, and then, with r²SCAN, the best at each charge that the defect held. A relaxation stops, often at its first step in the second functional, once it is predicted to gain under 4 meV more in the first or 8 meV in the second, and that gain is counted. One that runs out of steps may have up to 50 meV left. The size correction (after Kumagai and Oba) uses a static permittivity of 21.", "O₂ is taken as no richer than at 1000 K and 1 bar, and all else is at 0 K.", "Only the nearest neighbours are listed, so longer bonds may be left out."], "caution": "The crystal's structure or ground state is in some doubt; see the notes after the results.", "structure": {"cell": {"a": 6.077}, "sites": [["Sc", "4a", 0, 0, 0], ["Ni", "4c", 0.25, 0.25, 0.25], ["Sb", "4b", 0.5, 0.5, 0.5]], "relaxed_in": "r²SCAN", "starting_structure": "a calculated one from the Materials Project"}, "values": {"host_band_gap_eV": 0.39, "stable_charges": [0, -1], "transition_levels": [{"charges": "0/-1", "above_valence_band_eV": 0.14, "below_conduction_band_eV": 0.26}], "formation_energy_with_fermi_level_at_valence_band_top_eV": {"+1": 5.37, "0": 5.22, "-1": 5.36}, "formation_energy_with_fermi_level_in_mid_gap_eV": 5.16, "growth_for_these_energies": {"favours_the_defect": "most", "chemical_potentials_from_elements_at_0_K_eV": {"O": -5.44, "Sb": -1.44}, "in_equilibrium_with": ["solid ScNi₃ (structure by analogy)", "solid Sc₂O₃ from the Materials Project"]}, "unpaired_electrons": {"0": 1, "-1": 0}}, "ground_state": {"method": "r²SCAN", "program": "our DFT code", "energy_above_hull_meV_per_atom": 0, "magnetic_order": "none"}, "notes_on_the_results": {"notes": ["Aligned by the mean electrostatic potential, HSE06's valence-band top lies 0.04 eV below r²SCAN's, and its conduction-band bottom 0.01 eV above r²SCAN's, whose gap is 0.34 eV with the supercell's settings. These values leave out spin–orbit coupling, which narrows the ground state's gap by 0.03 eV. Unless it is said below, a deep level stays put while those edges move, so its depth changes by that edge's shift.", "No positive state was found to be stable in the gap (though the crossing (+1/0) lies only 0.15 eV inside the valence band).", "At a charge of 0, with one unpaired electron and 64% of the atoms' spin on four Sc, it has 3 Sc at 2.03 to 3.04 Å and 1 Ni at 2.04 Å, where Sb had 4 Ni at 2.63 Å and 6 Sc at 3.04 Å (of which 3 Sc are now 3.41 to 4.07 Å away and 3 Ni are now 3.07 to 3.95 Å away), and lies 1.3 Å off the site. At a charge of −1, it has 3 Sc at 1.98 to 2.14 Å and 1 Ni at 2.08 Å, where Sb had 4 Ni at 2.63 Å and 6 Sc at 3.04 Å (of which 3 Sc are now 3.52 to 4.14 Å away and 3 Ni are now 3.08 to 3.98 Å away), and lies 1.4 Å off the site, and one Sc atom has moved 1.2 Å towards the defect's site.", "At a charge of −1 the extra electrons spread widely from each of the search's usual starting structures that settled in PBEsol, whose conduction band lies too low. So four distorted starting structures were relaxed again at a k-point where that band lies 0.49 eV higher. The lowest structure that kept those electrons localised was relaxed in r²SCAN at the usual k-point, and kept them there too.", "The remaining notes are on the crystal's structure and ground state.", "Without spin–orbit coupling, a narrow gap in r²SCAN of a compound of Sb, Te, Hg or Tl can be too wide as well as too narrow."]}, "run_times": {"this_property": ["Our DFT code, r²SCAN single point (3 atoms, 6×6×6 k-mesh): 3 s on 4 vCPUs (Intel Xeon Platinum 8488C).", "Our DFT code, HSE06 single point with band energies (3 atoms, 7×7×7 k-mesh, bands at 2 k-points): 16 s on 16 vCPUs (AMD EPYC).", "Our DFT code, r²SCAN single point with band energies (3 atoms, 7×7×7 k-mesh, bands at 4 k-points): 9 s on 4 vCPUs (AMD EPYC).", "Our DFT code, r²SCAN DFPT Γ-point phonons, permittivity and Born charges with their ground state (3 atoms, 7×7×7 k-mesh, further k-points of its own for the field's response): 14 s on 4 vCPUs (AMD EPYC).", "pydefect, finite-size charge corrections, 13 runs: 2 to 3 s each on 4 vCPUs, summing to 27 s.", "Its runs, timed or not, include those on the perfect crystal, and any on an element, but not those behind its hull of competing phases."]}}